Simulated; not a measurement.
{"fragment": "O", "formula": "O", "face": "TiN(100)", "about": "Part of a network of reactions for the thermal atomic layer deposition of TiN on itself. The slab was cut from the crystal at rev-vdW-DF2's lattice (a = 4.230 Å), and is 6.4 Å thick, with its lowest 50% of atoms held and N and Ti outermost. In rev-vdW-DF2 it had the lowest surface energy of 6 endings with the film's own formula, of 6 low-index faces that aren't polar, each in its smallest cell. In rev-vdW-DF2's tests of this slab with Cl, CO and an adatom, a finer k-mesh than the energies' moved an energy of adsorption by up to 0.03 eV (1.4%), a wider cell (where the site was the same) by 0.010 eV (0.5%), and more held layers by 0.12 eV (6.2%), where the percentages are of those energies' mean size. Its low work function can bring the program's warning of density in the vacuum, but 7.5 Å more vacuum moved the energies of NH₃, NH₂ and Br by under 0.001 eV (0.1% of their binding). Vibrations are taken on a rigid slab, so by the reduced mass the stretch of a bond to one of its N, other than H's, can be a quarter or more too low.", "method": "Plane-wave PAW DFT. rev-vdW-DF2 made the structures and vibrations, from starts that learned potentials proposed, and r²SCAN+rVV10, optB88-vdW and RPBE are single points on those structures. optB88-vdW is close kin to rev-vdW-DF2, so their agreement shows little, and RPBE has no dispersion, so it binds large fragments too weakly. A star marks what is adsorbed. Each fragment is alone in its cell on a clean face, where a film that grows is crowded and rough. Energies are electronic, with no zero-point energy unless they say so. The slab is Ti48N48, with its lowest 48 atoms held, in a cell of 1.07 nm² by 22.5 Å, with a dipole correction. Its k-mesh is 2×2 shifted for structures and 3×3 for energies, which are extrapolated from a Gaussian smearing of 0.2 eV. Each energy had a search for lower electronic states. rev-vdW-DF2's also tested for a magnet, and the other methods have spin only where it found one. Free molecules and solids were relaxed in rev-vdW-DF2 too, in cells and meshes of their own, and each method has one cutoff for them and the slab. Atoms count as bonded within 1.22 times the sum of their covalent radii plus 0.1 Å, and hollows of different stacking aren't told apart. Wavenumbers are with the slab held still, so by the reduced mass the stretch of a bond to one of its atoms is too low, by up to about half where that atom is much the lighter.", "search": "The learned potential PET-MAD relaxed 32 starts, which were made by docking it at random sites. Another learned potential relaxed 48 more starts. DFT relaxed 2 of the proposed structures.", "known_errors": ["Against 9 binding energies of H, O and small molecules on Ru, Rh and Ir, derived from measurements, the mean absolute error was 0.33 eV (29% of the mean size) in rev-vdW-DF2, 0.49 (43%) in r²SCAN+rVV10, 0.33 (29%) in optB88-vdW and 0.29 (25%) in RPBE. In rev-vdW-DF2, all of them were too strong. RPBE's error is mostly that of NH₃ and two alkanes, which it binds too weakly or not at all. In rev-vdW-DF2, 7 differences between them of over 0.2 eV (0.61 on average) were 25% off, and 100% had the right sign. So rev-vdW-DF2 missed our pass mark (0.2 eV and 25%, with differences under 50% off and 85% right in sign). Trends between faces are barely tested. No measured case had a halogen, a precursor or a large ligand, or was on Mo or a compound.", "A random 75 early fragments were searched again, about three times as hard and from another seed. In rev-vdW-DF2 that found a state over 0.1 eV lower (3% of a mean formation energy) in 6 of them, by at most 0.8 eV. The larger ones among them had had about 50 to 65 starts on PET-MAD, where later ones have 112."], "formation_energy_eV": {"reaction": "H2O(g) → O* + H2(g)", "rev-vdW-DF2": -0.61, "r²SCAN+rVV10": -0.81, "optB88-vdW": -0.82, "RPBE": -0.57, "range": "0.25 eV, 36% of their mean size (0.21 eV without RPBE)", "signs": "agree"}, "in_rev-vdW-DF2": {"bonded": "O to 1 Ti", "bonds_to_the_slab_Å": {"O1–Ti(s)": [1.65]}, "bader_charge_e": -0.92, "work_function_eV": {"clean": 3.17, "with_it": 4.08}, "d_band_centre_of_the_bonded_atoms_when_clean_eV": 0.79, "largest_move_of_a_slab_atom_Å": 0.62, "wavenumbers_cm-1": "169 169 823", "poses_and_their_eV_above_it_on_the_structures_mesh": [["O to 1 Ti", 0.0], ["O to 1 N and 2 Ti", 2.09]], "structure_Å": "O1 0.00 0.00 2.12; Ti(s) 0.00 0.00 0.47"}, "run_times": ["a search for a fragment's poses with the learned potential PET-MAD (97 atoms): 46 s on 16 vCPUs (AMD EPYC).", "relaxations with a learned potential, and not DFT (97 atoms): 5 s on one shared H100.", "rev-vdW-DF2 relaxation of a slab, 3 runs (96 to 97 atoms): 50 to 140 s each on 16 vCPUs (AMD EPYC, Intel Xeon).", "rev-vdW-DF2 single point on a slab, with a search for lower electronic states, 3 runs (96 to 97 atoms): 50 to 373 s each on 16 vCPUs (AMD EPYC, Intel Xeon).", "r²SCAN+rVV10 single point on a slab, with a search for lower electronic states, 2 runs (96 to 97 atoms): 131 to 283 s each on 16 vCPUs (AMD EPYC, Intel Xeon).", "optB88-vdW single point on a slab, with a search for lower electronic states, 2 runs (96 to 97 atoms): 50 to 105 s each on 16 vCPUs (AMD EPYC, Intel Xeon).", "RPBE single point on a slab, with a search for lower electronic states, 2 runs (96 to 97 atoms): 33 to 47 s each on 16 vCPUs (AMD EPYC, Intel Xeon).", "rev-vdW-DF2 force constants of an adsorbate by finite differences in the DFT code (97 atoms): 72 s on 16 vCPUs (AMD EPYC)."]}